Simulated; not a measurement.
{"formula": "Y3Ag3Bi4", "space_group": "I-43d", "property": "Bader charges", "method": {"name": "r²SCAN+rVV10, with Bader's analysis of the density", "program": "our DFT code", "known_error": "In our tests on over 100 crystals, our DFT code's and VASP's mean charges of an element differed by 0.01 e in the median, and by about 0.3 e at most, in perchlorates, where our DFT code's match a calculation with all the electrons."}, "notes": ["A Bader charge is not an oxidation state: in a salt it's usually smaller, and in an alloy it also counts how the atoms share the space.", "Our own script averages the atoms' charges, and gives any maximum of the density on a bond between two like atoms of a non-metal or metalloid to those atoms.", "The values leave out spin–orbit coupling.", "The remaining notes are on the crystal's structure and ground state.", "With spin–orbit coupling a gap in r²SCAN+rVV10 is usually too narrow, so it needn't be nearer the real one than the gap without."], "caution": "The crystal's structure or ground state is in some doubt; see the notes after the results.", "structure": {"cell": {"a": 10.082}, "sites": [["Y", "12a", 0.375, 0, 0.25], ["Ag", "12b", 0.875, 0, 0.25], ["Bi", "16c", 0.0877, 0.0877, 0.0877]], "relaxed_in": "r²SCAN+rVV10", "starting_structure": "a calculated one from the Alexandria database"}, "values": {"mean_charges_e": {"Y": 1.71, "Ag": -0.75, "Bi": -0.71}, "mean_basin_volumes_Å3": {"Y": 17.5, "Ag": 23.1, "Bi": 33.6}}, "ground_state": {"method": "r²SCAN+rVV10", "program": "our DFT code", "energy_above_hull_meV_per_atom": 123, "magnetic_order": "none"}, "notes_on_the_results": {"notes": ["The remaining notes are on the crystal's structure and ground state.", "The ground state's band edges weren't searched for again with spin–orbit coupling, so its gap with that may be too wide.", "At its size, the gap in r²SCAN+rVV10 is typically 20 to 40% too narrow, by our tests, and can be under half the real one."]}, "run_times": {"this_property": ["Our DFT code, r²SCAN+rVV10 single point with Bader charges (20 atoms, 5×5×5 k-mesh): 34 s on 4 vCPUs (AMD EPYC)."]}}